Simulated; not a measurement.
{"fragment": "AlH(CH3)", "formula": "AlCH4", "covered_by": "F*, 14 in the cell, or 13.0 a nm²", "face": "RuAl(100)", "about": "Part of a network of reactions for the thermal atomic layer deposition of RuAl on itself. The slab was cut from the crystal at rev-vdW-DF2's lattice (a = 2.993 Å), and is 8.8 Å thick, with its lowest 57% of atoms held and Al outermost. In rev-vdW-DF2 it had the lowest surface energy of 8 endings of 5 low-index faces that aren't polar, each in its smallest cell, at chemical potentials midway between those of the film's equilibria with its two neighbouring solids. In rev-vdW-DF2's tests of this slab with Cl, CO and an adatom, a finer k-mesh than the energies' moved an energy of adsorption by up to 0.02 eV (0.9%), a wider cell (where the site was the same) by 0.02 eV (0.9%), and more held layers by 0.02 eV (1.2%), where the percentages are of those energies' mean size.", "method": "Plane-wave PAW DFT in our DFT code. rev-vdW-DF2 made the structures and vibrations, from starts that learned potentials proposed, and r²SCAN+rVV10, optB88-vdW and RPBE are single points on those structures. optB88-vdW is close kin to rev-vdW-DF2, so their agreement shows little. RPBE has no dispersion, so it binds large fragments too weakly, to the slab and to each other. A star marks what is adsorbed. Energies are electronic, with no zero-point energy unless they say so. PET-MAD ran with D3 dispersion. The slab is Al48Ru36, with its lowest 48 atoms held, in a cell of 1.07 nm² by 27.5 Å, with a dipole correction. Its k-mesh is 2×2 shifted for structures and 3×3 for energies, which are extrapolated from a Gaussian smearing of 0.2 eV. Each energy had a search for lower electronic states. rev-vdW-DF2's also tested for a magnet, and the other methods have spin only where it found one. In a bond or a structure the slab's atoms are marked (s) and the layer's (l), and z is from the slab's highest atom under the layer alone. Atoms count as bonded within 1.22 times the sum of their covalent radii plus 0.1 Å, and hollows of different stacking aren't told apart. Wavenumbers are with the slab held still, so by the reduced mass the stretch of a bond to one of its atoms is too low, by up to about half where that atom is much the lighter. The layer is held still too, so the stretch of a heavy atom's bond to one of its light atoms can be several times too low. The layer's copies are spectators, and whatever the equation names is added to them. Every structure has that same count, which stay whole on the slab but are arranged anew, and its energy is taken against the layer alone, as its own search arranged it, which needn't be the lowest way. What is added can squeeze the spectators into the rest of a small cell, which can cost more than on a wide face at this coverage. Only a metal atom that is added, bare or in a complex, may bond to spectators, and not if one of its ligands is their like. Any other bond to one counts as another species, and so as another step. Whether such a layer would form, or last at a process's temperature, isn't tested here.", "the_layer_alone_in_rev-vdW-DF2": {"copies_by_their_bonds": {"F to 2 Al": 10, "F to 1 Al": 4}, "it_rebuilds_the_face": "It moves atoms of the slab by up to about 1.0 Å."}, "known_errors": ["Against 9 binding energies of H, O and small molecules on Ru, Rh and Ir, derived from measurements, the mean absolute error was 0.33 eV (29% of the mean size) in rev-vdW-DF2, 0.49 (43%) in r²SCAN+rVV10, 0.33 (29%) in optB88-vdW and 0.29 (25%) in RPBE. In rev-vdW-DF2, all of them were too strong. RPBE's error is mostly that of NH₃ and two alkanes, which it binds too weakly or not at all. In rev-vdW-DF2, 7 differences between them of over 0.2 eV (0.61 on average) were 25% off, and 100% had the right sign. So rev-vdW-DF2 missed our pass mark (0.2 eV and 25%, with differences under 50% off and 85% right in sign). Trends between faces are barely tested. No measured case had a halogen, a precursor or a large ligand, or was on Mo or a compound.", "In all 26 whole reactions that were checked against tabulated enthalpies (of metal halides, carbonyls and RuO₄), all four methods put the way from the gaseous precursor to the film too far uphill, by a mean 1.6 to 1.9 eV a molecule (47% to 57% of the mean size). Their spread doesn't show this error, and how it's shared among the steps is unknown.", "That check is of clean faces. Among spectators only two values were checked, water's binding among O on Ru and CO's barrier to burning among O on Rh (with 0.44 of a layer, against the measured 0.5), and the mean absolute error was 0.18 eV (20% of the mean size) in rev-vdW-DF2, 0.33 (37%) in r²SCAN+rVV10, 0.18 (21%) in optB88-vdW and 0.27 (30%) in RPBE. These are too few for a pass.", "A lower arrangement may exist. A fragment that is no step's reactant has seldom had such a start.", "Of 161 random states and tops on covered faces, a search twice as long from another seed found one lower by over 0.1 eV for 29 (18%), by 1.12 eV at most, and only a higher one for 25. It found one for 1 of the 2 that had none.", "In 14 random cases with no spin in the narrower cells, VASP's r²SCAN+rVV10 gave the saddles' heights over their two ends within 0.008 eV of this program's on average (1.0% of their mean size), and 0.04 eV at worst."], "search": "The learned potential PET-MAD relaxed 124 starts, and then 96 changes to the lowest. Some were set aside, as it broke up (13 starts); a spectator rose out of contact with the slab (2 starts). Another learned potential relaxed the lowest again. DFT relaxed 2 of the proposed structures.", "reaction": "Al(solid) + CH4(g) → AlH(CH3)*", "its_energy_eV": {"covered": {"rev-vdW-DF2": -2.81, "r²SCAN+rVV10": -3.17, "optB88-vdW": -2.84, "RPBE": -2.1, "range": "1.07 eV, 39% of their mean size (0.36 eV without RPBE)", "signs": "agree"}, "clean": {"rev-vdW-DF2": 0.2, "r²SCAN+rVV10": 0.22, "optB88-vdW": 0.05, "RPBE": 0.54}}, "rise_from_the_clean_face_eV": {"rev-vdW-DF2": -3.01, "r²SCAN+rVV10": -3.39, "optB88-vdW": -2.89, "RPBE": -2.64, "range": "0.75 eV, 25% of their mean size (0.50 eV without RPBE)", "signs": "agree"}, "in_rev-vdW-DF2": {"bonded": "H to 1 Ru; Al to a spectator's F (×4)", "bonded_on_the_clean_face": "Al to 4 Al and 1 Ru; H to 1 Al", "bonds_to_the_slab_Å": {"H6–Ru(s)": [1.61]}, "own_bonds_Å": {"Al1–C2": 1.92, "C2–H3": 1.1, "C2–H4": 1.1, "C2–H5": 1.1}, "bader_charge_e": 1.37, "bader_charges_e": {"Al1": 2.49, "C2": -0.73, "H3": 0.02, "H4": 0.01, "H5": 0.02, "H6": -0.43}, "work_function_eV": {"the_layer_alone": 6.66, "with_it": 5.52}, "wavenumbers_cm-1": "26 113 115 262 328 328 618 628 686 687 689 1212 1407 1409 2129 2952 3022 3026", "to_the_nearest_spectators_Å": ["Al1–F(l) 1.89", "Al1–F(l) 1.90", "Al1–F(l) 1.90", "Al1–F(l) 1.90"], "structure_Å": "Al1 0.00 0.00 1.59; C2 0.01 0.02 3.51; H3 0.68 0.80 3.89; H4 -1.00 0.22 3.91; H5 0.34 -0.94 3.92; H6 0.00 0.00 -0.59; Ru(s) 0.00 0.00 -2.19; F(l) -0.35 1.74 0.92; F(l) 1.74 0.34 0.92; F(l) -1.74 -0.35 0.92; F(l) 0.35 -1.74 0.92"}, "notes": ["AlH(CH3)* is bound differently on the clean face (Al to 4 Al and 1 Ru; H to 1 Al), so the two faces' values are of unlike states."], "run_times": ["a search for a fragment's layers with the learned potential PET-MAD (109 atoms): 2,915 s on 16 vCPUs (AMD EPYC).", "anneals by molecular dynamics, and relaxations with a learned potential, and not DFT (98 atoms): 119 s on one shared H100.", "relaxations with a learned potential, and not DFT, 2 runs (98 to 104 atoms): 1 s each on one shared H100.", "rev-vdW-DF2 relaxation of a slab in our DFT code, 7 runs (98 to 104 atoms): 76 to 163 s each on 16 vCPUs (AMD EPYC, Intel Xeon).", "rev-vdW-DF2 single point on a slab in our DFT code, with a search for lower electronic states, 4 runs (98 to 104 atoms): 65 to 380 s each on 16 vCPUs (AMD EPYC, Intel Xeon).", "a search for a fragment's poses with the learned potential PET-MAD (90 atoms): 151 s on 16 vCPUs (AMD EPYC).", "a search for a fragment's poses among spectators with the learned potential PET-MAD (104 atoms): 690 s on 16 vCPUs (AMD EPYC).", "r²SCAN+rVV10 single point on a slab in our DFT code, with a search for lower electronic states, 2 runs (98 to 104 atoms): 108 to 197 s each on 16 vCPUs (AMD EPYC, Intel Xeon).", "optB88-vdW single point on a slab in our DFT code, with a search for lower electronic states, 2 runs (98 to 104 atoms): 55 to 63 s each on 16 vCPUs (AMD EPYC).", "RPBE single point on a slab in our DFT code, with a search for lower electronic states, 2 runs (98 to 104 atoms): 24 to 56 s each on 16 vCPUs (AMD EPYC).", "rev-vdW-DF2 force constants of an adsorbate by finite differences in our DFT code (104 atoms): 1,020 s on 16 vCPUs (Intel Xeon)."]}